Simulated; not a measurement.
{"formula": "Eu2RhSbO7", "space_group": "Imma", "property": "band gap", "method": {"name": "HSE06, without phonons or spin–orbit coupling", "program": "dft", "known_error": "We have no test on trivalent europium, whose empty 4f level may set the gap, and in our tests on three chalcogenides of divalent europium, whose gaps start from 4f levels, HSE06 was 1 to 1.5 eV narrower than the measured gap."}, "notes": ["The least direct gap is taken within one spin.", "HSE06 with spin–orbit coupling isn't set up here for magnets.", "Spin–orbit coupling, which is left out, splits a partly filled f shell, and may change this gap markedly.", "Coordinates of k are in the reciprocal axes of the conventional cell.", "The remaining notes are on the crystal's structure and ground state.", "r²SCAN can make the volume of a compound of divalent Eu 5% too small. It also binds trivalent Eu too weakly, by about 0.6 eV for each Eu atom beyond its usual error, in our test against measurement.", "r²SCAN can choose the wrong magnetic order in a metal."], "caution": "Some of these results are doubtful; see the notes after them.", "values": {"band_gap_eV": 0.41, "gap_type": "indirect", "valence_top_at": "zone-boundary point k = (0, 0, 1)", "conduction_bottom_at": "Γ", "least_direct_gap_eV": 0.5, "least_direct_gap_at": "zone-boundary point k = (0, 0, 1)", "band_gap_with_spin_orbit_eV": null}, "structure": {"cell": {"a": 7.277, "b": 7.416, "c": 10.355}, "sites": [["Eu", "4a", 0, 0, 0], ["Eu", "4c", 0.25, 0.25, 0.25], ["Rh", "4d", 0.25, 0.25, 0.75], ["Sb", "4b", 0, 0, 0.5], ["O", "4e", 0, 0.25, 0.125], ["O", "4e", 0, 0.25, 0.4255], ["O", "4e", 0, 0.25, 0.833], ["O", "16j", 0.2023, 0.0405, 0.6248]], "relaxed_in": "r²SCAN", "starting_structure": "a guess, made by putting other elements into another crystal's structure, and relaxing or resizing it with learned potentials"}, "ground_state": {"method": "r²SCAN", "program": "dft", "energy_above_hull_meV_per_atom": 0, "band_gap_eV": 0.0, "band_gap_with_spin_orbit_eV": 0.0, "magnetic_order": "ferromagnetic"}, "notes_on_the_results": {"notes": ["Both edges belong to the majority spin.", "HSE06 can hold up moments and open a false gap in a compound of a 4d or 5d metal that is really a metal, as many ruthenates and molybdates are.", "The remaining notes are on the crystal's structure and ground state.", "Its Eu has a moment of about 6 μB, which marks it as trivalent, or nearly so. The real trivalent ion has no moment in its ground state, since its orbital moment, which is left out here, cancels its spin. r²SCAN also puts its one empty majority-spin 4f level at or just above the Fermi level, which closes any real gap or makes it far too narrow.", "r²SCAN puts europium's filled 4f states too high, which often closes a gap, and then makes its magnetic order unreliable. In that functional the crystal's electrons nearly fill whole bands, so the real one may well be a semiconductor."]}, "run_times": {"this_property": ["HSE06 single point with band energies, 2 runs (22 atoms, 4×4×4 k-mesh, spin-polarised): 2.0 min (bands at 7 k-points) and 3.6 min (bands at 4 k-points) on 16 vCPUs.", "HSE06 single point with band energies (22 atoms, 4×4×4 k-mesh, bands at 7 k-points, spin-polarised): 2.6 min on 32 vCPUs (Intel Xeon).", "PBEsol+U single point, 2 runs (22 atoms, 2×2×2 k-mesh, spin-polarised): 9 to 12 s each on 4 vCPUs (Intel Xeon).", "PBEsol+U search for the lowest filling of the orbitals (22 atoms, 2×2×2 k-mesh, spin-polarised, light settings): 2.3 min on 4 vCPUs (Intel Xeon).", "Together these used 3.1 vCPU-hours."]}}